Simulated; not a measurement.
{"formula": "Pr4C2Cl5", "space_group": "Immm", "property": "magnetic ground state among collinear orders", "method": {"name": "r²SCAN", "program": "our DFT code", "known_error": "On oxides and halides that come out as metals without a U in our tests, it told rightly whether a magnet has a net moment or is an antiferromagnet in 25 of 44, and gave moments to 32 of 38 that have no magnetic order. Its competing phases and elements may have used one too. Put on one zero, their energies agreed within 0.13 meV per atom in nine of ten, but about one magnetic run in fifty ended in another state."}, "notes": ["Pr is calculated as trivalent, with its 4f electrons held in the core, so their moment and levels are left out. Its PAW file is pslibrary's, regenerated with an added f projector that was set by agreement with VASP."], "caution": "Some of these results are doubtful; see the notes after them.", "values": {"magnetic_order_without_4f_moments": "none", "kind_of_order_is_decided_in_this_method": true, "net_moment_without_4f_moments_μB_per_formula_unit": 0.0}, "structure": {"cell": {"a": 3.909, "b": 7.878, "c": 17.403}, "sites": [["Pr", "4g", 0, 0.2865, 0], ["Pr", "4i", 0, 0, 0.3281], ["C", "4i", 0, 0, 0.4595], ["Cl", "2b", 0, 0.5, 0.5], ["Cl", "8l", 0, 0.2263, 0.1678]], "relaxed_in": "r²SCAN", "starting_structure": "a calculated one from the Materials Project"}, "ground_state": {"method": "r²SCAN", "program": "our DFT code", "energy_above_hull_meV_per_atom": 0}, "notes_on_the_results": {"notes": ["Learned potentials relaxed some other structures of this formula and put them higher, and DFT didn't calculate them, so one may still be lower.", "No lower state came from starting with parallel spins."]}}